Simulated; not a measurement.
{"formula": "Cs2NiAtO6", "space_group": "C2/m", "property": "effective masses", "method": {"name": "r²SCAN+U without spin–orbit coupling or phonons, as the bare bands' conductivity masses, averaged over each edge's carriers at 300 K", "program": "The DFT code and BoltzTraP2 26.3.1"}, "notes": ["A carrier's mass is the harmonic mean over directions.", "The distance to the next band is the least at one k-point, among the states within 0.1 eV of the edge.", "The moments are held in their order, which a real crystal may have lost at 300 K. Another order, even of nearly the same energy, can halve or double a heavy mass.", "Values are capped at 50 mₑ. A heavier mass is only rough, and the interpolation's noise can make it far too light.", "These masses can depend strongly on the U, and with the same U two codes differed by a quarter in one of our tests. Real carriers in such a crystal may hop as small polarons, which are left out.", "The remaining notes are on the crystal's structure and ground state.", "Nearly all the compounds of At from which the hull is built are copies of like elements' compounds, so a missing competing phase is likelier than usual.", "Spin–orbit coupling, left out unless a result names it, is strong in At. In our r²SCAN tests it raised four astatides' formation energies by 0.2 eV per At atom, lowered KAtF₄'s by as much, and narrowed the astatides' gaps by up to 0.9 eV.", "In our tests on oxides, the gap in r²SCAN with a U missed measured ones by 0.5 eV on average, and was about as often too wide as too narrow.", "r²SCAN+U can choose the wrong magnetic order, or give one to a crystal that really has none.", "With a U, an order of the d orbitals can distort a crystal far more than it really does."], "caution": "Some of these results are doubtful; see the notes after them.", "values": {"electron_mass_mₑ": 13, "electron_masses_by_direction_mₑ": {"along b": 5.1, "along c": 24, "normal to the bc plane": "over 50"}, "electron_density_of_states_mass_mₑ": 12, "effective_density_of_conduction_states_at_300_K_per_cm3": 1.1e+21, "distance_to_the_next_conduction_band_of_its_spin_eV": 0.2, "hole_mass_mₑ": 23, "hole_masses_by_direction_mₑ": {"normal to the ab plane": 8.7, "along a": "over 50", "along b": "over 50"}, "hole_density_of_states_mass_mₑ": 19, "effective_density_of_valence_states_at_300_K_per_cm3": 2.1e+21, "distance_to_the_next_valence_band_of_its_spin_eV": 0.12}, "structure": {"cell": {"a": 11.314, "b": 6.443, "c": 5.332, "beta": 91.67}, "sites": [["Cs", "4i", 0.3285, 0, 0.8118], ["Ni", "2a", 0, 0, 0], ["At", "2c", 0, 0, 0.5], ["O", "4i", 0.143, 0, 0.2962], ["O", "8j", 0.0599, 0.1989, 0.7704]], "relaxed_in": "r²SCAN+U (U = 2.4 eV on Ni)", "starting_structure": "a guess, made by putting other elements into another crystal's structure, with its cell estimated from like compounds, by learned potentials and a fit to DFT's volumes"}, "ground_state": {"method": "r²SCAN+U", "program": "dft", "energy_above_hull_meV_per_atom": 142, "magnetic_order": "antiferromagnetic"}, "notes_on_the_results": {"notes": ["Electrons: 5.08 mₑ along b, 24.1 along c and 1300 normal to the bc plane, with a harmonic mean of 12.5. Their density-of-states mass, with all bands and valleys, is 12.2 mₑ. At the edge's own wavevector, the next band of its spin lies 0.48 eV higher. Among the states within 0.1 eV of the edge, that vertical distance falls to about 0.20 eV.", "Holes: 8.66 mₑ normal to the ab plane, 100 along a and 140 along b, with a harmonic mean of 22.7. Their density-of-states mass, with all bands and valleys, is 19.2 mₑ. At the edge's own wavevector, the next band of its spin lies 0.30 eV lower. Among the states within 0.1 eV of the edge, that vertical distance falls to about 0.12 eV.", "The gap of these bands, 1.38 eV, is well under HSE06's, 2.76, but HSE06 can overstate the gaps of such compounds, so either may be the nearer.", "The magnetic cell is twice as large as the crystal's primitive cell. That folds the bands, so the next band can be the same one, brought from another wavevector.", "The remaining notes are on the crystal's structure and ground state.", "The crystal's relaxation began in space group P-3m1 with 10 atoms in the primitive cell, and didn't keep that symmetry."], "on_the_method": {"known_error": "We have no test on magnets or on bands as narrow as its electrons' and holes', whose masses depend strongly on the functional and the U, and whose real carriers often hop as small polarons."}}, "run_times": {"this_property": ["r²SCAN+U single point with band energies, 5 runs (20 atoms, 96 k-points, spin-polarised): from 42 s (bands at 1 k-point) to 4.9 min (bands at 320 k-points) on 16 vCPUs (Intel Xeon), summing to 15 min.", "BoltzTraP2, band interpolation and Boltzmann transport (20 atoms, 12 bands, 304 irreducible k-points): 7 s on 4 vCPUs (AMD EPYC).", "Together these used 4.1 vCPU-hours."]}}